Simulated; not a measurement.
{"formula": "Sr2Zn2O2TeS", "space_group": "P3m1", "property": "band gap under pressure", "method": {"name": "r²SCAN, from cells of slightly less and more volume with the shape and atoms relaxed, at 0 K", "program": "dft", "known_error": "In our tests of r²SCAN on nine mostly stiff crystals without moments, the gap's dE/d ln V was on average 1.0 eV from the measured one and its dE/dP 7 meV per GPa, though a soft crystal's error per GPa can be many times that."}, "notes": ["The slopes leave out spin–orbit coupling, which can change them.", "The remaining notes are on the crystal's structure and ground state.", "The gap of an oxide of Zn, Cd, In or tetravalent Sn in r²SCAN is often half the real one.", "With spin–orbit coupling a gap in r²SCAN is usually too narrow, so it needn't be nearer the real one than the gap without."], "values": {"gap_slope_with_pressure_meV_per_GPa": 38.2, "gap_slope_with_log_volume_eV": -2.23, "least_direct_gap_slope_with_log_volume_eV": -2.23, "hydrostatic_bulk_modulus_GPa": 58.4}, "structure": {"cell": {"a": 4.063, "c": 11.906}, "sites": [["Sr", "1a", 0, 0, 0], ["Sr", "1b", "1/3", "2/3", 0.4688], ["Zn", "1c", "2/3", "1/3", 0.2556], ["Zn", "1c", "2/3", "1/3", 0.7865], ["O", "1c", "2/3", "1/3", 0.4139], ["O", "1c", "2/3", "1/3", 0.9453], ["Te", "1a", 0, 0, 0.6895], ["S", "1b", "1/3", "2/3", 0.1912]], "relaxed_in": "r²SCAN", "starting_structure": "a calculated one from the Open Quantum Materials Database"}, "ground_state": {"method": "r²SCAN", "program": "dft", "energy_above_hull_meV_per_atom": 26, "band_gap_eV": 1.14, "band_gap_with_spin_orbit_eV": 0.86, "magnetic_order": "none"}, "notes_on_the_results": {"notes": ["With 2% less and more volume (steps of 0.02 in ln V), and the shape and atoms relaxed, the pressure changes by +1.22 and −1.11 GPa, which is a bulk modulus of 58.4 GPa. Each 1% of volume changes a by 0.26% and c by 0.47%.", "The r²SCAN gap changes by +44 meV when squeezed and by −45 meV when stretched, so dE/d ln V is −2.23 eV and dE/dP is 38.2 meV per GPa.", "The gap stays direct, so the least direct gap has nearly the same slope."]}, "run_times": {"this_property": ["r²SCAN relaxation in a fixed cell, 4 runs (8 atoms, 243 k-points): from 18 s (2 steps) to 39 s (7 steps) on 4 vCPUs (AMD EPYC), summing to 2.0 min.", "r²SCAN relaxation in a fixed cell (8 atoms, 243 k-points, 2 steps): 9 s on 16 vCPUs (AMD EPYC).", "r²SCAN single point with band energies, 3 runs (8 atoms, 72 k-points, bands at 33 k-points): 12 to 13 s each on 4 vCPUs (AMD EPYC), summing to 37 s.", "Together these used 13 vCPU-minutes."]}}